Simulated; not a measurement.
{"formula": "La6IrO12", "space_group": "R-3", "property": "altermagnetism and spin splitting", "method": {"name": "r²SCAN", "program": "dft", "known_error": "Its classing of a given order agreed with a second analysis for all 137 antiferromagnets in our tests, so it is as sure as the calculated order and structure."}, "notes": ["In the calculated order, spins are opposed in all of the Ir–Ir pairs at 6.81 Å and in none at 8.90 Å. The real crystal's pattern can be another.", "The values leave out spin–orbit coupling.", "The remaining notes are on the crystal's structure and ground state.", "With spin–orbit coupling a gap in r²SCAN is usually too narrow, so it needn't be nearer the real one than the gap without.", "The magnetic orders were compared without spin–orbit coupling, which is strong on Ir, and can change which is lowest.", "r²SCAN can choose the wrong magnetic order, or give one to a crystal that really has none."], "caution": "The crystal's structure or ground state is in some doubt; see the notes after the results.", "values": {"is_altermagnet": false, "largest_spin_moment_within_a_sphere_μB": 1.22}, "structure": {"cell": {"a": 10.309, "c": 9.925}, "sites": [["La", "18f", 0.0478, 0.2556, 0.6489], ["Ir", "3a", 0, 0, 0], ["O", "18f", 0.0375, 0.2279, 0.405], ["O", "18f", 0.042, 0.1771, 0.8941]], "relaxed_in": "r²SCAN", "starting_structure": "a calculated one from the Alexandria database"}, "ground_state": {"method": "r²SCAN", "program": "dft", "energy_above_hull_meV_per_atom": 0, "magnetic_order": "antiferromagnetic"}, "notes_on_the_results": {"notes": ["It isn't an altermagnet, since a translation takes one spin's atoms to the other's, which makes the two spins' bands the same at every k-point. None of the orders that were searched is one.", "The remaining notes are on the crystal's structure and ground state.", "The ground state's band edges weren't searched for again with spin–orbit coupling, so its gap with that may be too wide.", "Without a U, the gap in r²SCAN of a compound with moments on an open d shell can be several times too narrow."]}}